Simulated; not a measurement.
{"formula": "Y3PdSn3Ge2", "space_group": "P-62m", "property": "plasma frequency and Fermi velocity", "method": {"name": "r²SCAN", "program": "The DFT code and BoltzTraP2 26.3.1", "known_error": "In our tests on 28 metals, its plasma frequencies missed the measured ones by 13% in the median and were mostly too high, most of all in the magnets Fe and FeSn, at 1.7 and 2.6 times the measured."}, "notes": ["BoltzTraP2 interpolated the bands from 576 irreducible k-points. The sums over the Fermi surface are at 300 K, without spin–orbit coupling. The plasma frequency is Drude's, unscreened. All electrons are taken to have one mean free path λ, which isn't calculated. Correlations that make electrons heavier are left out."], "values": {"plasma_frequency_eV": 3.77, "rms_fermi_velocity_1e5_m_per_s": 4.83, "resistivity_times_mean_free_path_1e-16_ohm_m2": 18.3, "lowest_plasma_frequency_eV": 2.79, "highest_plasma_frequency_eV": 4.18, "resistivity_times_mean_free_path_along_best_axis_1e-16_ohm_m2": 15.3, "resistivity_times_mean_free_path_along_worst_axis_1e-16_ohm_m2": 30.2}, "structure": {"cell": {"a": 7.527, "c": 4.215}, "sites": [["Y", "3f", 0.4026, 0, 0], ["Pd", "1a", 0, 0, 0], ["Sn", "3g", 0.7525, 0, 0.5], ["Ge", "2d", "1/3", "2/3", 0.5]], "relaxed_in": "r²SCAN", "starting_structure": "a calculated one from the Alexandria database"}, "ground_state": {"method": "r²SCAN", "program": "dft", "energy_above_hull_meV_per_atom": 92, "magnetic_order": "none"}, "notes_on_the_results": {"notes": ["The plasma frequency is 4.18 eV in the ab plane and 2.79 along c, with a root mean square of 3.77. On their own k-mesh, these sums have 0.54 states per eV and atom at the Fermi level.", "The resistivity times λ is 15.3 × 10⁻¹⁶ Ω m² in the ab plane and 30.2 along c, with a harmonic mean of 18.3."]}, "run_times": {"this_property": ["r²SCAN single point with band energies (9 atoms, 270 k-points, bands at 42 k-points): 19 s on 4 vCPUs (AMD EPYC).", "r²SCAN single point with band energies, 6 runs (9 atoms, 270 k-points): from 13 s (bands at 108 k-points) to 24 s (bands at 320 k-points) on 16 vCPUs, summing to 1.9 min.", "BoltzTraP2, band interpolation and Boltzmann transport, 4 runs (9 atoms, 5 bands): from 5 s (42 irreducible k-points) to 8 s (576 irreducible k-points) on 4 vCPUs (Intel Xeon), summing to 24 s.", "Together these used 34 vCPU-minutes."]}}